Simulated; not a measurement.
{"formula": "Cs2MgSn3Se8", "space_group": "P2_12_12_1", "property": "relaxed structure and ground state", "method": {"name": "r²SCAN+rVV10", "program": "dft", "spin_orbit_shift_from": {"band gap": "r²SCAN+rVV10+SOC", "formation energy": "r²SCAN+rVV10+SOC"}, "in_general": "The crystal is relaxed with density functional theory in a plane-wave PAW code, using r²SCAN+rVV10, with spin. That is r²SCAN, a meta-GGA functional, with the nonlocal rVV10 term for dispersion forces. DFT starts from a learned potential's guess (PET-MAD or PET-OMat) where that lies near the starting structure, and from the starting structure too where the guess goes far. A few collinear magnetic orders are tried wherever a moment survives, and the relaxation keeps the starting symmetry unless such an order lowers it. All this is at 0 K, for perfectly ordered crystals, without zero-point energy, spin–orbit coupling or a Hubbard U."}, "values": {"volume_Å3_per_atom": 33.21, "density_g_per_cm3": 4.56, "formation_energy_eV_per_atom": -0.889, "cohesive_energy_eV_per_atom": 3.42, "band_gap_eV": 1.65, "least_direct_gap_eV": 1.65, "formation_energy_with_spin_orbit_eV_per_atom": -0.887, "band_gap_with_spin_orbit_eV": 1.59, "magnetic_order": "none"}, "structure": {"cell": {"a": 7.93, "b": 12.675, "c": 18.502}, "sites": [["Cs", "4a", 0.2426, 0.1835, 0.1545], ["Cs", "4a", 0.2483, 0.8753, 0.0524], ["Mg", "4a", 0.0171, 0.998, 0.3459], ["Sn", "4a", 0.0043, 0.4822, 0.6525], ["Sn", "4a", 0.232, 0.4289, 0.9848], ["Sn", "4a", 0.2392, 0.4443, 0.3209], ["Se", "4a", 0.0104, 0.1166, 0.9529], ["Se", "4a", 0.0144, 0.1114, 0.739], ["Se", "4a", 0.0268, 0.8791, 0.2329], ["Se", "4a", 0.035, 0.8737, 0.4564], ["Se", "4a", 0.2338, 0.6254, 0.1571], ["Se", "4a", 0.2379, 0.6258, 0.9519], ["Se", "4a", 0.2466, 0.8637, 0.85], ["Se", "4a", 0.2483, 0.6416, 0.3548]], "relaxed_in": "r²SCAN+rVV10", "starting_structure": "a measured one from the Crystallography Open Database", "before_relaxation": {"space_group": "P2_12_12_1", "cell": {"a": 7.905, "b": 12.766, "c": 18.474}, "sites": [["Cs", "4a", 0.2457, 0.1827, 0.1551], ["Cs", "4a", 0.2492, 0.8699, 0.0535], ["Mg", "4a", 0.0204, 0.9972, 0.3473], ["Sn", "4a", 0.0065, 0.482, 0.6519], ["Sn", "4a", 0.2327, 0.4298, 0.9848], ["Sn", "4a", 0.2371, 0.4483, 0.3198], ["Se", "4a", 0.0085, 0.1151, 0.9523], ["Se", "4a", 0.0126, 0.1069, 0.7389], ["Se", "4a", 0.027, 0.8819, 0.2333], ["Se", "4a", 0.0344, 0.8746, 0.458], ["Se", "4a", 0.2313, 0.6232, 0.1569], ["Se", "4a", 0.2395, 0.6228, 0.9497], ["Se", "4a", 0.2435, 0.8651, 0.8513], ["Se", "4a", 0.2442, 0.6418, 0.3559]]}}, "measured": ["Measured at an unlisted temperature: a = 7.905 Å, b = 12.766 Å and c = 18.474 Å (Morris et al., Chemistry of Materials, 2013; COD 4001811). The relaxed volume is 0.2% smaller. In the measured cell, the relaxed fractional coordinates put every atom within 0.08 Å of its measured place."], "notes_on_the_results": {"notes": ["Relaxed Cs₂MgSn₃Se₈: space group P2_12_12_1, 56 atoms in the primitive cell, 33.21 Å³ per atom, 4.56 g/cm³", "Neighbours: Cs1 has 11 Se at 3.67 to 4.49 Å, 1 Cs at 4.34 Å, 4 Sn at 4.42 to 4.69 Å and 2 Mg at 4.49 and 4.61 Å [1 more Se at 5.19 Å]. Cs2 has 9 Se at 3.67 to 4.05 Å. Mg has 4 Se (1 at 2.56, 1 at 2.57 and 2 at 2.58 Å) [MgSe₄ tetrahedron, angles 98 to 116°]. Sn1, Sn2 and Sn3 have 4 Se at 2.48 to 2.59 Å [SnSe₄ tetrahedron, angles 96 to 118°]. Se1 and Se6 have 2 Sn at 2.56 to 2.59 Å (84 to 99° apart) and 3 Cs at 3.67 to 4.24 Å. Se2 has 2 Sn at 2.55 and 2.59 Å (96° apart) and 3 Cs (1 at 3.91, 1 at 3.94 and 1 at 4.49 Å). Se3 has 1 Sn at 2.48 Å, 1 Mg at 2.58 Å and 3 Cs (1 at 3.77, 1 at 3.88 and 1 at 4.46 Å). Se4 has 1 Sn at 2.48 Å, 1 Mg at 2.58 Å and 3 Cs (1 at 3.86, 1 at 4.03 and 1 at 4.13 Å). Se5 has 1 Sn at 2.49 Å, 1 Mg at 2.56 Å and 1 Cs at 3.71 Å. Se7 has 1 Sn at 2.49 Å, 1 Mg at 2.57 Å and 2 Cs at 3.67 and 3.75 Å. Se8 has 2 Sn at 2.57 and 2.58 Å (84° apart) and 2 Cs at 3.93 and 4.08 Å. The shortest Sn–Sn distance is 3.44 Å and Mg–Sn 3.76 Å.", "Formation energy: −0.889 eV per atom, from bcc Cs (space group Im-3m), hcp Mg (space group P6_3/mmc), grey Sn (space group Fd-3m) and trigonal Se (space group P3_121).", "Magnetism: no moments survive from a start with parallel spins.", "Band gap (r²SCAN+rVV10): 1.65 eV, direct, at Γ.", "Band gap in r²SCAN+rVV10, with spin–orbit coupling: 1.59 eV, against 1.65 eV without it. With it the gap is direct, or nearly so.", "In r²SCAN+rVV10 the coupling raises the formation energy by 0.002 eV per atom, to −0.887."]}, "run_times": {"this_calculation": ["The learned potential PET-MAD, first guess at the structure, which DFT may not use (56 atoms): 27 s on 4 vCPUs (AMD EPYC).", "r²SCAN+rVV10 single point, 3 runs (56 atoms): from 15 s (4 k-points) to 90 s (24 k-points) on 16 vCPUs, summing to 2.5 min.", "r²SCAN+rVV10 relaxation (56 atoms, 6 k-points, 7 steps): 59 s on 16 vCPUs (AMD EPYC).", "r²SCAN+rVV10 single point with band energies, 3 runs (56 atoms, 6 k-points): from 31 s (bands at 4 k-points) to 2.3 min (bands at 27 k-points) on 16 vCPUs, summing to 3.4 min.", "r²SCAN+rVV10+SOC single point with band energies (56 atoms, 4 k-points, bands at 11 k-points): 6.9 min on 16 vCPUs (Intel Xeon).", "Together these used 3.7 vCPU-hours."]}}